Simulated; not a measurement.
{"formula": "Cs2RbKV2O7", "space_group": "C2/m", "property": "spin–orbit splittings at the band edges", "method": {"name": "r²SCAN with spin–orbit coupling", "program": "dft", "known_error": "In our tests on 11 semiconductors with no atom heavier than tellurium, r²SCAN's split-off energies were typically 5% under the measured ones (in Carrier and Wei, arXiv:cond-mat/0403409), while its gaps are usually too narrow, and its spin splittings have had only one test against measurement (Sakano et al., arXiv:1205.3005)."}, "notes": ["The bands, and so the gap, were made self-consistent with spin–orbit coupling, with no atom moved.", "The crystal has an inversion, which with time reversal keeps every level twofold, so no band's spins are split.", "Coordinates of k are in the reciprocal axes of the conventional cell.", "The remaining notes are on the crystal's structure and ground state.", "In a chromate or an alkali metal's vanadate, the gap in r²SCAN can be too wide, as four were by 15 to 23% in our tests."], "structure": {"cell": {"a": 10.714, "b": 6.447, "c": 7.703, "beta": 102.58}, "sites": [["Cs", "4i", 0.3284, 0, 0.7974], ["Rb", "2a", 0, 0, 0], ["K", "2c", 0, 0, 0.5], ["V", "4i", 0.3678, 0, 0.3071], ["O", "2d", 0, 0.5, 0.5], ["O", "4i", 0.2228, 0, 0.3584], ["O", "8j", 0.113, 0.286, 0.8101]], "relaxed_in": "r²SCAN", "starting_structure": "a calculated one from the Open Quantum Materials Database"}, "values": {"r²SCAN_gap_without_the_coupling_eV": 3.89, "r²SCAN_gap_with_the_coupling_eV": 3.88, "valence_top_at": "Γ", "conduction_bottom_at": "zone-boundary point k = (1, 0, 0)", "valence_spin_splitting_meV": 0, "valence_spin_splitting_coefficient_α_eV_Å": 0, "conduction_spin_splitting_meV": 0, "conduction_spin_splitting_coefficient_α_eV_Å": 0}, "ground_state": {"method": "r²SCAN", "program": "dft", "energy_above_hull_meV_per_atom": 8, "magnetic_order": "none"}, "notes_on_the_results": {"notes": ["Without the coupling, neither edge is a threefold level that lies clear of the other bands, so no split-off energy is given."]}, "run_times": {"this_property": ["r²SCAN+SOC single point with band energies (13 atoms, 36 k-points, with a search for the band edges over many further k-points): 11 s on 16 vCPUs (Intel Xeon)."]}}